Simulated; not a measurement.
{"formula": "KRaY(BO3)2", "space_group": "R3m", "property": "spin–orbit splittings at the band edges", "method": {"name": "r²SCAN with spin–orbit coupling", "program": "dft", "known_error": "In our tests on 11 semiconductors with no atom heavier than tellurium, r²SCAN's split-off energies were typically 5% under the measured ones (in Carrier and Wei, arXiv:cond-mat/0403409), while its gaps are usually too narrow, and its spin splittings have had only one test against measurement (Sakano et al., arXiv:1205.3005)."}, "notes": ["The bands, and so the gap, were made self-consistent with spin–orbit coupling, with no atom moved.", "The remaining notes are on the crystal's structure and ground state.", "Nearly all the compounds of Ra from which the hull is built are copies of like elements' compounds, so a missing competing phase is likelier than usual.", "The gap in r²SCAN is typically 20 to 30% too narrow, by our tests."], "structure": {"cell": {"a": 5.481, "c": 18.014}, "sites": [["K", "3a", 0, 0, 0], ["Ra", "3a", 0, 0, 0.4347], ["Y", "3a", 0, 0, 0.2273], ["B", "3a", 0, 0, 0.6371], ["B", "3a", 0, 0, 0.8173], ["O", "9b", 0.1455, 0.8545, 0.8169], ["O", "9b", 0.1875, 0.8125, 0.3033]], "relaxed_in": "r²SCAN", "starting_structure": "a guess, made by putting other elements into another crystal's structure, with its cell estimated from like compounds, by learned potentials and a fit to DFT's volumes"}, "values": {"r²SCAN_gap_without_the_coupling_eV": 4.55, "r²SCAN_gap_with_the_coupling_eV": 4.56, "valence_top_at": "Γ", "conduction_bottom_at": "Γ", "valence_spin_splitting_meV": 0, "valence_spin_splitting_coefficient_α_eV_Å": "under 0.05", "conduction_spin_splitting_meV": 1, "conduction_spin_splitting_coefficient_α_eV_Å": 0.06}, "ground_state": {"method": "r²SCAN", "program": "dft", "energy_above_hull_meV_per_atom": 0, "magnetic_order": "none"}, "notes_on_the_results": {"notes": ["Without the coupling, neither edge is a threefold level that lies clear of the other bands, so no split-off energy is given.", "Spins at the valence edge: the band's two branches lie within 1 meV of each other. Near Γ they have no splitting that is linear in k, or one with a coefficient under 0.05 eV Å.", "Spins at the conduction edge: the band's two branches lie within 1 meV of each other. Near Γ they part by 2αk, with a linear coefficient α of 0.06 eV Å across [0 0 1] and next to nothing along it. The spins circle round the point at right angles to k, in Rashba's pattern. Their component along any one axis makes up at most 50% of their squared length, with each direction of k weighted by its splitting squared. Rashba's pattern makes up 100% of the spins' squared length, with the same weights."]}, "run_times": {"this_property": ["r²SCAN+SOC single point with band energies (11 atoms, 108 k-points, with a search for the band edges over many further k-points): 74 s on 16 vCPUs (Intel Xeon)."]}}